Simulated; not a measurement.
{"property": "adsorption energy", "adsorbate": "CpH", "adsorbate_name": "cyclopentadiene", "adsorbate_formula": "C5H6", "surface": "Ru(0001), with a quarter layer of O in hcp hollows (2×2)", "series": ["Adsorption of CpH on the metals, nitrides and oxides that meet in selective deposition, changing the surface", "Adsorption of CpH on Ru(0001), changing how the surface is ended"], "definition": "The energy of the slab with one adsorbate, less those of the relaxed clean slab and the free adsorbate, so that a negative one means binding. It has no zero-point, thermal or spin–orbit term.", "method": "Plane-wave PAW DFT, with a dipole correction and Gaussian smearing of 0.2 eV, extrapolated to none. r²SCAN+rVV10 relaxed the slabs at a cutoff of 570 eV with a shifted 2×2 mesh, and their energies are single points with a shifted 3×3 mesh. rev-vdW-DF2 and vdW-DF2 each relaxed the lowest structure and its references again, with no search of its own (so a looser form may be lower in it) and with the slab scaled to its own lattice, at 510 eV (570 for vdW-DF2). The free adsorbate is in a box, at Γ with 0.01 eV of smearing, relaxed from a conformer that the learned potential OrbMol chose. The DFT code's cutoffs are the middle of a smooth edge, and its single points have its search for lower electronic states. The slab's runs have no spin.", "slab": "The slab was cut from the bulk crystal, with 4 atomic layers. The lowest 2 are held at the bulk's places. Its cell has 64 Ru and 4 O, and one adsorbate on one side, which is 0.99 per nm².", "search": "The learned potential PET-MAD with D3 and another learned potential proposed poses from 240 starts and 64 further moves. DFT took a few steps in 10 trials, and went on to relax 4. The search was for the whole molecule, and didn't look for its reactions, whose products may lie much lower. Starts were put in contact, so a barrier may lie between the gas and a structure here.", "known_errors": "This sort of face wasn't checked against measurements. On others r²SCAN+rVV10 mostly bound small adsorbates too strongly, with mean errors of 23% for atoms, radicals and CO on bare metals, 31% for other molecules there and 41% on bare conducting compounds. Against the RPA on its own structures, on Cu, Ru, Mo and TiN, r²SCAN+rVV10 bound molecules more strongly by 0.42 eV on average (44%, in 38 cases), and atoms and radicals by 0.45 eV (12%, in 17). rev-vdW-DF2 did so by 21% and 13%. In 70 random cases, two searches that were at least as thorough as this one differed by over 0.05 eV in five (by up to 1.2 eV, or about 50%), and in a sixth only one of them found a minimum with the molecule whole. So a lower structure is missed in a few per cent or more. In 25 cases, 1.3 to 2 times the area moved the energy by 0.02 eV on average (1%), and 0.19 at most. On ten metallic faces two more held layers moved CO's and O's energies by 0.06 eV on average (2%), and by 0.13 at most.", "adsorption_energy_eV": {"r²SCAN+rVV10": -1.49, "rev-vdW-DF2": -1.28, "vdW-DF2": -0.02}, "agreement": "The 3 functionals agree on the sign. They span 1.47 eV, or 99% of r²SCAN+rVV10's value.", "in_r²SCAN+rVV10": {"geometry": {"about": "A bond here is a distance within 0.4 Å of the sum of two covalent radii, or 0.3 Å with H.", "binding": "3 of its C are each bonded to 1 Ru of the surface; 1 of its C is bonded to 1 O of the surface. Within the slab 1 Ru–O bond opened.", "bonds_to_the_surface": {"adsorbate C (which had bonds to 2 C and 1 H) to surface Ru (which had 1 O among its neighbours)": {"ang": [2.17, 2.4], "bond_index_ICOBI": [0.48, 0.21]}, "adsorbate C (which had bonds to 2 C and 1 H) to surface Ru": {"ang": [2.18], "bond_index_ICOBI": [0.52]}, "adsorbate C (which had bonds to 2 C and 1 H) to surface O (which had bonds to 3 Ru)": {"ang": [1.44], "bond_index_ICOBI": [0.91]}}, "height_of_its_lowest_C_over_the_outermost_O_ang": 0.76, "its_most_changed_bonds_free_and_adsorbed_ang": {"C–C": [[1.346, 1.526], [1.346, 1.451], [1.495, 1.547], [1.495, 1.532]], "C–H": [[1.08, 1.094], [1.082, 1.091], [1.08, 1.088], [1.098, 1.093]]}, "largest_move_in_the_slab_but_for_H_ang": {"O": 1.16}, "shortest_distance_to_its_periodic_images_ang": 6.62}, "parts_of_the_energy_eV": {"straining_the_slab": 1.39, "straining_the_adsorbate": 2.53, "joining_the_two_in_those_shapes": -5.41}, "rVV10's_term_within_the_whole_eV": -0.63, "bader_charges_e": {"net_on_the_adsorbate's_atoms": 0.26, "at_its_closest_bonds_before_and_after": {"surface Ru": [-0.01, 0.12], "surface O (which had bonds to 3 Ru)": [-0.93, -1.05], "adsorbate C (which had bonds to 2 C and 1 H)": [-0.04, -0.15], "surface Ru (which had 1 O among its neighbours)": [0.24, 0.12]}}, "dipole_of_the_free_adsorbate_debye": 0.54, "work_function_clean_and_covered_eV": [5.29, 4.38], "d_band_centre_of_the_clean_site_from_the_fermi_level_eV": {"Ru": -1.81}, "other_relaxed_structures": [{"binding": "4 of its C are each bonded to 1 Ru of the surface.", "closest_bonds": ["adsorbate C (which had bonds to 2 C and 1 H) to surface Ru (which had 1 O among its neighbours), 2.21 Å", "adsorbate C (which had bonds to 2 C and 1 H) to surface Ru (which had 1 O among its neighbours), 2.21 Å"], "energy_from_the_same_zero_eV": -1.42}, {"binding": "Its H is near enough to the surface's Ru for a long or partial bond.", "closest_bonds": ["adsorbate H (which had bonds to 1 C) to surface Ru, 2.11 Å"], "energy_from_the_same_zero_eV": -0.71}], "structure": {"about": "In Å, from the slab's nearest atom, with z along the outward normal.", "cell_ang": [[10.788, 0.0, 0.0], [-5.394, 9.343, 0.0], [0.0, 0.0, 28.0]], "adsorbate": ["C -1.03 3.20 0.43", "C -2.24 2.40 0.57", "C -1.78 1.13 1.28", "C -0.26 1.00 1.00", "C 0.16 2.40 0.56", "H -1.02 4.27 0.63", "H -3.12 2.89 0.98", "H -1.92 1.28 2.36", "H -2.31 0.21 1.01", "H 0.29 0.68 1.89", "H 1.05 2.84 0.99"], "nearest_atoms_of_the_slab": ["O 0.00 0.00 0.00", "Ru 0.14 2.67 -1.59", "Ru -2.54 2.57 -1.59", "Ru -1.17 4.95 -1.58", "O -2.63 5.76 -0.43", "Ru -1.24 0.22 -1.67", "Ru -3.85 0.22 -1.58", "Ru 2.78 2.60 -1.66", "Ru 1.45 0.26 -1.59", "O -5.29 1.04 -0.46", "Ru -5.29 2.70 -1.57", "Ru 1.41 4.94 -1.61", "Ru -4.02 4.90 -1.57", "Ru -2.62 -1.99 -1.59", "O 2.81 5.72 -0.43"]}}, "as_the_other_functionals_relaxed_it": {"rev-vdW-DF2": {"lattice_longer_by_percent": 0.5, "bond_from_its_C_to_Ru_ang": 2.18}, "vdW-DF2": {"lattice_longer_by_percent": 3.6, "binding": "1 of its C is bonded to 1 O of the surface; 2 of its C are each bonded to 1 Ru of the surface. Within the slab 1 Ru–O bond opened.", "bond_from_its_C_to_O_ang": 1.47}}, "orbital_levels_from_the_vacuum_eV": {"about": "An empty level within 1.2 eV of the vacuum is left out.", "r²SCAN+rVV10": {"free_adsorbate": {"highest_filled": -5.47, "lowest_empty": -1.32}}}, "runs_below": "They are those on the slab with its adsorbate, and any that ran out of memory. The references' had like inputs, and are left out with their warnings. The first steps were stopped after six on purpose, which the DFT code can call a failure.", "run_times": ["relaxations with a learned potential, and not DFT (79 atoms): 30 s on one shared H100.", "search for poses with the learned potential PET-MAD-S 1.6.0 and D3 (79 atoms): 1,079 s on 16 vCPUs (AMD EPYC).", "r²SCAN+rVV10 first steps from several poses in the DFT code, 3 runs (79 atoms): 528 to 1,169 s each on 8 vCPUs (AMD EPYC).", "r²SCAN+rVV10 relaxation, 2 runs (79 atoms): 348 to 388 s each on 8 vCPUs (AMD EPYC).", "r²SCAN+rVV10 single point, 3 runs (79 atoms): 479 to 871 s each on 8 vCPUs (AMD EPYC).", "rev-vdW-DF2 relaxation (79 atoms): 206 s on 8 vCPUs (AMD EPYC).", "rev-vdW-DF2 single point (79 atoms): 164 s on 8 vCPUs (AMD EPYC).", "vdW-DF2 relaxation (79 atoms): 570 s on 8 vCPUs (AMD EPYC).", "vdW-DF2 single point (79 atoms): 204 s on 8 vCPUs (AMD EPYC)."]}